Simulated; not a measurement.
{"material": "amorphous Ti₀.₈Ta₀.₂O₂.₁ on Si", "family": "amorphous insulators on silicon, germanium and other cubic channels", "design": {"channel": "Si", "host": "Ti", "guest": "Ta", "share": 0.2, "nitrogen": 0}, "what": "one cell of amorphous Ti₀.₈Ta₀.₂O₂.₁", "formula": "Ta6Ti24O63", "method": "Quenched from the melt with the learned potential PET-MAD, which also gave the vibrations, and relaxed with its cell in r²SCAN (our DFT code). The gap with vibrations is from one snapshot, so its difference from the gap at rest is noisy. A gap is at Γ. It passes over one filled level for every 20 anions, and up to as many empty ones that are spread over fewer than ten atoms. The number of empty levels that are passed over is 2 in r²SCAN, 1 in HSE06, and in dielectric-dependent PBE0 1 at rest and 2 in the snapshot. So those four gaps may not all end on the same level. With 1 empty level passed over in each, and the same filled ones, the gaps would be 3.39, 4.61, 5.32 and 5.24 eV. Our DFT code is version 0.2.0, and VASP is version 6.6.1, in our patched build r10. PET-MAD gives forces in two ways, as the gradient of its energy and by a quicker direct prediction, which needn't agree with it. This cell was quenched with the gradient, and the glasses in the method's own check against measurements with the direct forces. The optical permittivity is from r²SCAN in VASP.", "check_against_measurements": {"summary": "This method failed its check, against internal photoemission from one group on 12 channels and photoemission from seven groups on silicon. Between channels, a change in the insulator's conduction edge over the channel's valence edge was 0.68 eV off (root mean square), where 0.5 was allowed and predicting no change gives 0.70. A change of insulator was 0.69 eV off for electrons, against 0.64, and 0.87 for holes, against 0.92. Without silica, both were about twice as far off as predicting no change. Against internal photoemission, the conduction edges of insulators other than silica lay 0.5 eV too low on silicon, on average, and 0.5 eV too high on germanium. Barriers for holes were 0.7 eV too high on average, and Al₂O₃'s and HfO₂'s on silicon 0.9 to 2.3 eV too high. Nine of the alloy channels weren't compared, SiGe among them. The channel's gap, which the barrier for electrons subtracts, is unchecked, as are the density, the permittivity and the bonds.", "properties": {}}, "caveats": ["By our own rule, a cell is partly crystallised if its cations' strongest Bragg peak is over half a perfect crystal's. Glassy ones have 0.15 to 0.4 of it, and some lie between.", "The hybrid's gaps of these glasses can miss those of real films by about 2 eV either way. Silica's is 9.9 eV against a measured 8.9 (Afanas'ev and Stesmans, 2000)."], "quench_ps": 13.8, "partly_crystallised": false, "density_g_cm3": 3.815, "optical_permittivity_zz": 4.097, "gap_ev": {"r2scan": 3.486, "hse06": 4.607, "dielectric_dependent_pbe0": 5.322, "dielectric_dependent_pbe0_with_vibrations": 5.355}, "cations": {"Ta": {"anions_around": 5.333, "median_bond_angstrom": 1.954}, "Ti": {"anions_around": 4.75, "median_bond_angstrom": 1.86}}, "largest_force_left_ev_angstrom": 0.033, "structure_from_learned_potential": {"lattice_angstrom": [[11.25, 0.0, 0.0], [0.0, 11.25, 0.0], [0.0, 0.0, 11.25]], "sites_fractional": [["Ti", 0.2394, 0.3111, 0.3365], ["O", 0.1211, 0.4251, 0.3553], ["Ti", 0.3575, 0.0303, 0.8731], ["Ti", 0.0113, 0.1437, 0.243], ["O", 0.8637, 0.1481, 0.1301], ["Ta", 0.8208, 0.6117, 0.1572], ["Ti", 0.5233, 0.7153, 0.6895], ["Ti", 0.7802, 0.7524, 0.6195], ["O", 0.1376, 0.8155, 0.1428], ["Ta", 0.5421, 0.6645, 0.9948], ["O", 0.4883, 0.0194, 0.4798], ["O", 0.834, 0.1055, 0.8539], ["Ti", 0.2353, 0.3089, 0.7818], ["O", 0.9416, 0.2988, 0.2542], ["O", 0.2136, 0.5843, 0.0434], ["O", 0.8284, 0.4801, 0.7706], ["O", 0.9373, 0.9363, 0.0078], ["Ti", 0.39, 0.452, 0.5485], ["O", 0.65, 0.2141, 0.2611], ["O", 0.7447, 0.6432, 0.5043], ["Ti", 0.0941, 0.9875, 0.9945], ["O", 0.3475, 0.7496, 0.3445], ["Ta", 0.6873, 0.2382, 0.6195], ["O", 0.6992, 0.6695, 0.044], ["O", 0.246, 0.9449, 0.9434], ["O", 0.5161, 0.4708, 0.4355], ["O", 0.4629, 0.0571, 0.9933], ["O", 0.8114, 0.8606, 0.4862], ["Ti", 0.447, 0.8851, 0.3767], ["Ti", 0.215, 0.8351, 0.2917], ["O", 0.1019, 0.0817, 0.1213], ["Ta", 0.5283, 0.156, 0.356], ["O", 0.5111, 0.5598, 0.6569], ["Ti", 0.8797, 0.0126, 0.493], ["O", 0.6903, 0.2701, 0.0339], ["O", 0.9547, 0.6315, 0.058], ["Ti", 0.6733, 0.4934, 0.4267], ["Ti", 0.0698, 0.6975, 0.7423], ["O", 0.339, 0.396, 0.7023], ["Ti", 0.5326, 0.9779, 0.6362], ["O", 0.7679, 0.3871, 0.3554], ["O", 0.8206, 0.7755, 0.2323], ["O", 0.9635, 0.0355, 0.6307], ["O", 0.947, 0.4457, 0.5263], ["O", 0.1395, 0.1883, 0.3316], ["O", 0.0654, 0.5338, 0.7366], ["O", 0.5205, 0.0055, 0.2562], ["O", 0.5663, 0.2428, 0.5004], ["O", 0.4408, 0.3407, 0.9846], ["O", 0.951, 0.0398, 0.3523], ["Ti", 0.5391, 0.9622, 0.0966], ["Ta", 0.9553, 0.414, 0.6843], ["O", 0.289, 0.5718, 0.5175], ["O", 0.3047, 0.9612, 0.3158], ["Ti", 0.9632, 0.4329, 0.3575], ["O", 0.3043, 0.1666, 0.8064], ["O", 0.8569, 0.2605, 0.6765], ["O", 0.636, 0.8514, 0.6463], ["O", 0.5897, 0.8162, 0.3529], ["O", 0.7644, 0.1209, 0.5116], ["O", 0.4451, 0.5588, 0.0727], ["O", 0.4253, 0.7976, 0.5577], ["Ti", 0.7342, 0.7522, 0.3602], ["O", 0.3953, 0.2229, 0.3049], ["O", 0.9306, 0.5699, 0.2896], ["O", 0.3066, 0.3347, 0.4823], ["O", 0.6952, 0.4158, 0.5884], ["O", 0.6272, 0.3177, 0.7724], ["O", 0.0669, 0.0876, 0.8695], ["O", 0.0702, 0.2876, 0.7295], ["O", 0.2142, 0.3767, 0.9251], ["O", 0.7869, 0.4487, 0.1304], ["Ti", 0.7754, 0.2942, 0.1861], ["Ti", 0.2719, 0.7282, 0.5176], ["O", 0.4946, 0.8076, 0.0729], ["O", 0.6869, 0.665, 0.7332], ["O", 0.6065, 0.5049, 0.9], ["Ti", 0.5914, 0.3408, 0.9343], ["O", 0.0902, 0.7567, 0.8901], ["Ti", 0.6666, 0.4955, 0.7382], ["Ti", 0.8237, 0.0477, 0.0067], ["O", 0.6901, 0.6028, 0.2941], ["Ta", 0.3132, 0.4436, 0.0445], ["O", 0.9256, 0.7462, 0.6818], ["O", 0.2743, 0.3757, 0.1828], ["O", 0.1959, 0.7472, 0.6611], ["O", 0.6873, 0.9716, 0.0458], ["Ti", 0.1004, 0.6954, 0.0393], ["O", 0.4261, 0.9477, 0.7496], ["O", 0.4814, 0.7158, 0.8442], ["O", 0.6099, 0.1037, 0.6933], ["Ti", 0.96, 0.1362, 0.7575], ["O", 0.146, 0.7943, 0.4296]]}, "structure_after_r2scan": {"lattice_angstrom": [[11.232, 0.045, -0.071], [0.045, 11.327, 0.03], [-0.071, 0.03, 11.093]], "sites_fractional": [["Ti", 0.2406, 0.3071, 0.3436], ["O", 0.1196, 0.4172, 0.3687], ["Ti", 0.3598, 0.0397, 0.8716], ["Ti", 0.0125, 0.143, 0.2461], ["O", 0.8648, 0.15, 0.1294], ["Ta", 0.8232, 0.6096, 0.1544], ["Ti", 0.52, 0.7151, 0.6841], ["Ti", 0.7776, 0.7513, 0.6212], ["O", 0.1374, 0.8294, 0.1299], ["Ta", 0.5394, 0.6667, 0.9921], ["O", 0.4931, 0.016, 0.4794], ["O", 0.8384, 0.1041, 0.8559], ["Ti", 0.2323, 0.3196, 0.7863], ["O", 0.943, 0.2956, 0.2604], ["O", 0.2106, 0.5916, 0.0537], ["O", 0.8248, 0.4788, 0.7768], ["O", 0.944, 0.9319, 0.0096], ["Ti", 0.3921, 0.4516, 0.5485], ["O", 0.6528, 0.2098, 0.2632], ["O", 0.7419, 0.6429, 0.5054], ["Ti", 0.1028, 0.9818, 0.0019], ["O", 0.3484, 0.7502, 0.3312], ["Ta", 0.6865, 0.2382, 0.6213], ["O", 0.697, 0.6685, 0.0435], ["O", 0.2587, 0.9515, 0.9515], ["O", 0.5155, 0.4686, 0.4299], ["O", 0.4768, 0.0649, 0.9835], ["O", 0.8061, 0.8604, 0.4878], ["Ti", 0.4472, 0.8821, 0.3759], ["Ti", 0.2165, 0.8382, 0.2835], ["O", 0.1041, 0.0852, 0.1209], ["Ta", 0.5288, 0.1528, 0.3545], ["O", 0.5113, 0.5582, 0.6528], ["Ti", 0.8761, 0.0112, 0.4931], ["O", 0.6857, 0.2752, 0.0372], ["O", 0.9525, 0.6355, 0.0505], ["Ti", 0.6719, 0.4922, 0.425], ["Ti", 0.0718, 0.6896, 0.7383], ["O", 0.3335, 0.4085, 0.7059], ["Ti", 0.5361, 0.9842, 0.6399], ["O", 0.7668, 0.3855, 0.3539], ["O", 0.825, 0.7716, 0.2322], ["O", 0.9638, 0.034, 0.6295], ["O", 0.9396, 0.4504, 0.5314], ["O", 0.142, 0.1839, 0.337], ["O", 0.0661, 0.5282, 0.7426], ["O", 0.5167, 0.0045, 0.2526], ["O", 0.5628, 0.2401, 0.5023], ["O", 0.4369, 0.346, 0.9941], ["O", 0.9496, 0.0368, 0.352], ["Ti", 0.544, 0.9646, 0.0919], ["Ta", 0.9504, 0.4126, 0.6903], ["O", 0.2903, 0.5663, 0.5007], ["O", 0.3027, 0.962, 0.3216], ["Ti", 0.9622, 0.431, 0.3621], ["O", 0.3046, 0.1795, 0.811], ["O", 0.8556, 0.2604, 0.6776], ["O", 0.6311, 0.8508, 0.6486], ["O", 0.5891, 0.8136, 0.3465], ["O", 0.7613, 0.1201, 0.5107], ["O", 0.4426, 0.5664, 0.075], ["O", 0.4221, 0.7907, 0.5494], ["Ti", 0.735, 0.7501, 0.3583], ["O", 0.3957, 0.2215, 0.302], ["O", 0.9354, 0.5674, 0.2891], ["O", 0.3133, 0.3272, 0.4895], ["O", 0.6935, 0.4147, 0.5883], ["O", 0.6216, 0.3206, 0.7723], ["O", 0.0732, 0.0753, 0.8657], ["O", 0.0676, 0.2862, 0.7369], ["O", 0.2099, 0.3859, 0.9322], ["O", 0.795, 0.4476, 0.1288], ["Ti", 0.7765, 0.2935, 0.1883], ["Ti", 0.27, 0.7216, 0.5064], ["O", 0.496, 0.8133, 0.0648], ["O", 0.6835, 0.6646, 0.7346], ["O", 0.5997, 0.5059, 0.8998], ["Ti", 0.5851, 0.3434, 0.9364], ["O", 0.0984, 0.7575, 0.8833], ["Ti", 0.6624, 0.4956, 0.738], ["Ti", 0.831, 0.043, 0.009], ["O", 0.6922, 0.6012, 0.2915], ["Ta", 0.3108, 0.4499, 0.0528], ["O", 0.9256, 0.7398, 0.6809], ["O", 0.2703, 0.3829, 0.1925], ["O", 0.1955, 0.7353, 0.6515], ["O", 0.6952, 0.9675, 0.0505], ["Ti", 0.0976, 0.7006, 0.0355], ["O", 0.4186, 0.9568, 0.742], ["O", 0.474, 0.7161, 0.8384], ["O", 0.6157, 0.1047, 0.7025], ["Ti", 0.9655, 0.1332, 0.7596], ["O", 0.1436, 0.7888, 0.417]]}, "run_times": ["r²SCAN and HSE06 on the channel's crystal in our DFT code (8 atoms): 26 s on 16 vCPUs (Intel Xeon).", "melt and quench of the insulator on the channel with PET-MAD, 10 runs (228 atoms): 620 to 2,081 s each on 16 vCPUs (AMD EPYC, Intel Xeon).", "r²SCAN relaxation of the stack in our DFT code, 10 runs (228 atoms): 152 to 495 s each on 16 vCPUs (AMD EPYC, Intel Xeon).", "melt, quench and vibrations of the glass with PET-MAD, on its energy's gradient, 6 runs (93 atoms): 1,934 to 2,154 s each on 4 vCPUs (Intel Xeon).", "r²SCAN relaxation of the glass in our DFT code, 6 runs (93 atoms): 143 to 444 s each on 16 vCPUs (AMD EPYC, Intel Xeon).", "levels of the glass in our DFT code, once with HSE06 and twice with dielectric-dependent PBE0, 6 runs (93 atoms): 207 to 388 s each on 16 vCPUs (AMD EPYC, Intel Xeon)."]}